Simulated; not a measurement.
{"molecule": "HfCl2(OH)", "what": "The cross section and rate for the ionisation of dichloro(hydroxo)hafnium by electrons, with its polarisability, in the gas", "formula": "HCl2HfO", "ligands": {"OH": "hydroxo"}, "about": "Each species is calculated as one molecule in vacuum, in its lowest form found. Molecules are chosen to fill series, and some have never been made.", "series": ["The ions of MCl2(OH), in the gas", "The ions of Hf(OH)X2, in the gas", "The ions of HfCl2X, in the gas", "The ions of HfClₙ(OH), in the gas", "The ions of HfCl₃₋ₙ(OH)ₙ, in the gas", "The ions of HfCl2(OH)ₙ, in the gas"], "method": {"structure": "The lowest form found of the neutral, a doublet, from starts that the learned potential OrbMol-v2 proposed. It was relaxed in ωB97X-D3(BJ), in PySCF.", "cross_section": "The binary-encounter-Bethe (BEB) model of Kim and Rudd (Phys. Rev. A 50, 3954), a formula with no fitted constant, on the binding and kinetic energies of Hartree–Fock orbitals from PySCF 2.15.1. Those are in def2-TZVP. The level with the largest share (100%) of the orbital that ωB97X-D3(BJ)'s ion lacks is moved to ωB97M-V's vertical ionisation energy, as is any that lies above that, and the others keep Hartree–Fock's energies, which are often too deep. The rates depend strongly on those levels, so they're rougher than the peak. It's the total over all the ions that a collision gives, but leaves out excitation followed by autoionisation. Orbitals of like energies are listed together. Atoms beyond Ne have that basis uncontracted, and SBKJC core potentials, after Huo and Kim (Chem. Phys. Lett. 319, 576). Ionisation from those cores is left out.", "on_G₀W₀'s_levels": "The same sum, on ωB97X-D3(BJ)'s orbitals in that basis, with their binding energies from PySCF's G₀W₀ (density-fitted, by analytic continuation), and with no level moved. Each estimates a band of the photoelectron spectrum, without spin–orbit coupling, though beyond about 20 eV a real band often breaks up into satellites. Levels that DFT puts deeper than 40 eV only keep DFT's energies, and are marked so. A level's make-up is Löwdin's, in the free atoms' orbitals. Each spin has levels of its own, which only roughly stand for the ion's multiplets.", "dipole_and_polarisability": "ωB97M-V without its VV10 term, in PySCF, with all electrons in x2c-TZVPPall and diffuse functions. The polarisability is the electronic part alone, from the dipole in small static fields."}, "checks_against_measurements": ["On 1 measured peak cross section of a transition metal's compound, BEB on Hartree–Fock's levels is off by 0.30 Å² (2.0%), but that is too few to judge. BEB on G₀W₀'s levels is off by 9.7%.", "The rates, and the cross sections away from the peak, aren't checked.", "On 23 measured first photoelectron bands of transition metals' compounds (mostly closed shells), G₀W₀ is off by a mean of 0.25 eV (2.6%) and at most 0.7 eV, which passes the limit of 5% that was set beforehand. Their deeper levels aren't checked.", "On 16 measured polarisabilities (of hydrides, halides, three metallocenes and OsO4), ωB97M-V is off by a mean of 0.31 Å³ (3.6%), which passes the limit of 6% that was set beforehand, as do its trends. It had no case like this one, so this counts as unchecked."], "vertical_ionisation_energy_eV": {"ωB97M-V": 7.58, "PBE0-D3(BJ)": 7.64, "r²SCAN-D4": 7.69, "B2GP-PLYP-D3(BJ)": 7.58, "CCSD(T)": 7.58}, "Hartree–Fock_orbitals_[binding_eV,kinetic_eV,electrons]": [[8.5, 25.8, 1, "moved to the ionisation energy"], [12.6, 23.0, 4], [12.9, 22.1, 4], [13.4, 30.9, 2], [14.3, 24.4, 2], [14.5, 55.7, 2], [14.8, 50.6, 2], [19.5, 54.8, 2], [29.0, 15.7, 4], [35.7, 74.4, 2], [44.7, 44.5, 1], [46.1, 42.9, 4], [46.6, 43.2, 1], [82.5, 33.1, 2], [559.8, 794.4, 2]], "BEB_cross_section_Å²": {"8 eV": 0.0596, "10 eV": 0.359, "12 eV": 0.621, "15 eV": 1.89, "20 eV": 4.82, "30 eV": 8.5, "50 eV": 11.4, "70 eV": 12.0, "100 eV": 11.6, "200 eV": 9.19, "500 eV": 5.4, "1000 eV": 3.27}, "its_peak": {"eV": 72, "Å²": 12.0}, "BEB_rate_coefficient_for_Maxwellian_electrons_m³_per_s": {"kT = 2 eV": {"value": 4.6e-16, "with_the_methods'_highest_and_lowest_ionisation_energies": [4.4e-16, 4.6e-16]}, "kT = 3 eV": {"value": 3e-15, "with_the_methods'_highest_and_lowest_ionisation_energies": [2.9e-15, 3e-15]}, "kT = 5 eV": {"value": 1.8e-14, "with_the_methods'_highest_and_lowest_ionisation_energies": [1.7e-14, 1.8e-14]}, "kT = 10 eV": {"value": 8.7e-14, "with_the_methods'_highest_and_lowest_ionisation_energies": [8.6e-14, 8.7e-14]}}, "on_G₀W₀'s_levels": {"G₀W₀_levels_[binding_eV,kinetic_eV,electrons,make-up]": [[7.5, 25.4, 1, "64% Hf 5d, 33% Hf 6s"], [11.9, 25.8, 2, "92% Cl 3p"], [12.2, 22.6, 6, "91% Cl 3p"], [12.5, 36.6, 2, "66% Cl 3p, 30% O 2p"], [13.0, 56.0, 2, "87% O 2p"], [13.4, 24.6, 2, "82% Cl 3p"], [13.4, 44.3, 2, "54% O 2p, 26% Cl 3p"], [17.9, 56.1, 2, "70% O 2p"], [24.5, 15.7, 4, "90% Cl 3s"], [30.9, 75.3, 2, "73% O 2s"], [41.7, 43.4, 3, "99% Hf 5p", "DFT's"], [42.1, 42.9, 3, "95% Hf 5p", "DFT's"], [74.1, 33.6, 2, "98% Hf 5s", "DFT's"], [523.5, 793.8, 2, "100% O 1s", "DFT's"]], "BEB_cross_section_Å²": {"8 eV": 0.0697, "10 eV": 0.376, "12 eV": 0.657, "15 eV": 2.59, "20 eV": 5.83, "30 eV": 9.87, "50 eV": 12.9, "70 eV": 13.5, "100 eV": 13.0, "200 eV": 10.2, "500 eV": 5.93, "1000 eV": 3.58}, "its_peak": {"eV": 70, "Å²": 13.5}, "BEB_rate_coefficient_for_Maxwellian_electrons_m³_per_s": {"kT = 2 eV": 5.5e-16, "kT = 3 eV": 3.7e-15, "kT = 5 eV": 2.1e-14, "kT = 10 eV": 1e-13}, "agreement": "Its first level, at 7.53 eV, is 1% below ωB97M-V's vertical ionisation energy without its spin–orbit shift. Its peak is 13% above that on Hartree–Fock's levels, and its rate at kT = 3 eV is 22% above theirs."}, "in_ωB97M-V": {"dipole_moment_D": 2.75, "mean_polarisability_Å³": 11.4}, "atoms_in_ωB97X-D3(BJ)_Å": "Hf 0.000 0.000 0.000; Cl 2.116 -0.594 -0.824; Cl -1.987 -0.644 -1.069; O -0.109 1.039 1.586; H -0.160 1.559 2.384", "run_times": ["ωB97X-D3(BJ) relaxations of a neutral species, with its vibrations, and its single points in four functionals and with spin–orbit coupling, and its ions at that structure, its Hartree–Fock orbitals and its dipole in small fields, in PySCF (5 atoms): 608 s on 4 vCPUs (AMD EPYC).", "ωB97X-D3(BJ) single points of a neutral and its cation, with the neutral's Hartree–Fock orbitals and G0W0 levels, in PySCF (5 atoms): 72 s on 4 vCPUs (AMD EPYC)."]}